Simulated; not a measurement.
{"formula": "Y3IrIn5", "space_group": "P-62m", "property": "optical response and colour of a metal", "method": {"name": "r²SCAN", "program": "dft", "known_error": "In our tests on 21 metals, its reflectance near 633 nm missed the measured one by 4 percentage points in the median, but by 19 to 28 in copper, TiN and AuAl₂, and in an earlier test by 38 in VN."}, "notes": ["The spectrum is that of independent particles, without local fields or spin–orbit coupling. The free electrons' damping isn't calculated, but taken as 0.1 eV. The transitions between bands are smeared by 0.1 eV, and their lifetimes, which would smooth peaks and dips, are left out.", "A reflectance is a flat surface's at normal incidence, and the colour is that of its mirror reflection in daylight. They and ε are means over polarisations. The film is free-standing and has that mean ε, and the sunlight is AM1.5G. The sphere is far smaller than the wavelength, and a value for a range is a mean over photon energy. The dip is the lowest clear local minimum from 390 to 750 nm, and its place is only rough.", "The lowest plasmon is taken as the first energy at which ε₁ rises through zero with an ε₂ under 2, or under 5 if that zero is sharp. The strongest peak of energy loss can lie far higher. Over 8 eV ε₁ often grazes zero, so the plasmon can be many eV wide, and another zero could have counted. Its energy hasn't been tested against measurement."], "structure": {"cell": {"a": 7.457, "c": 4.491}, "sites": [["Y", "3f", 0.391, 0, 0], ["Ir", "1a", 0, 0, 0], ["In", "2d", "1/3", "2/3", 0.5], ["In", "3g", 0.7627, 0, 0.5]], "relaxed_in": "r²SCAN", "starting_structure": "a calculated one from the Alexandria database"}, "values": {"unscreened_plasma_energy_of_free_electrons_eV": 3.03, "least_unscreened_plasma_energy_over_polarisations_eV": 2.81, "polarisation_of_plasmon_and_onset": "across c", "lowest_plasmon_eV": 12.75, "interband_onset_eV": null, "reflectance_percent": {"450 nm": 52, "550 nm": 48, "633 nm": 51, "650 nm": 51}, "permittivity_at_633_nm": {"ε1": 5.9, "ε2": 20}, "dip_in_reflectance": {"wavelength_nm": 520, "reflectance_percent": 46}, "interband_ε2": {"0.5 eV": 41, "0.75 eV": 29, "1 eV": 23, "1.25 eV": 18, "1.5 eV": 17, "2 eV": 20, "3 eV": 17, "5 eV": 8.0}, "colour_CIELAB": {"L*": 75, "a*": 4, "b*": -2, "C*": 5}, "sunlight_absorbed_by_an_opaque_piece_percent": 49, "daylight_through_a_10_nm_film_percent": 24, "width_of_hyperbolic_range_eV": 0.0, "absorption_of_a_small_sphere_in_water_um2_per_um3": {"400 to 700 nm": 12, "700 to 1350 nm": 5.5}, "mean_interband_ε2_from_800_to_2500_nm": 25}, "ground_state": {"method": "r²SCAN", "program": "dft", "energy_above_hull_meV_per_atom": 0, "magnetic_order": "none"}, "notes_on_the_results": {"notes": ["The free electrons' plasma energy is 3.03 eV (3.1 across c and 2.8 along c). The plasmon is given for light polarised across c, where the crystal conducts best. That polarisation's ε₁ first rises through zero at 0.72 eV, but with an ε₂ of 32 that is too damped to count as a plasmon. The lowest zero that is sharp, or has little loss, is the plasmon at 12.75 eV.", "Up to 8 eV, the mean ε₂ of the transitions between bands has a local peak of 21 at 1.8 eV. For light polarised across c, the ε₂ of the transitions between bands is already over 1 at 0.3 eV, the lowest energy that is looked at, so no onset is given. A clear window, in which it stays under 1 just above the plasmon, is looked for only where the plasmon lies under 5 eV.", "At 633 nm, depending on the polarisation, it reflects 52% across c and 48% along c, a contrast of 4 points.", "Between 0.5 and 5 eV, a small sphere of it in water absorbs with its most prominent peak at 1.24 eV, where its cross-section for each volume is 7.0 μm² per μm³ and ε is 1.9 + 9.0i for the polarisation that absorbs most. By 5 eV that cross-section has risen further, to 67. The sphere's plasmon needs ε₁ near −3.5 and a small ε₂.", "From 0.73 eV to 1.19 eV, ε₁ is negative for one polarisation and positive for another, and that is the widest of several such stretches. But to count as hyperbolic it has to be larger in size than ε₂ in both, and no such range is 0.05 eV wide. Within that stretch it comes nearest at 0.93 eV, where ε is 6.3 + 27i across c and −4.7 + 21i along c."]}, "run_times": {"this_property": ["r²SCAN single point with independent-particle optics (9 atoms, 360 k-points, 139 bands, k·p interpolation between the k-points): 91 s on 4 vCPUs (AMD EPYC)."]}}